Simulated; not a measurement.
{"fragment": "CH3C(CH3)NCH", "formula": "C4H7N", "face": "NiSi(010)", "about": "Part of a network of reactions for the thermal atomic layer deposition of NiSi on itself. The slab was cut from the crystal at rev-vdW-DF2's lattice (a = 5.156, b = 3.364, c = 5.600 Å), and is 6.7 Å thick, with its lowest 40% of atoms held and Ni and Si outermost. In rev-vdW-DF2 its surface energy is 16% above that of the lowest face that was tried, (111), at chemical potentials midway between those of the film's equilibria with its two neighbouring solids. In rev-vdW-DF2's tests of this slab with Cl, CO and an adatom, a finer k-mesh than the energies' moved an energy of adsorption by up to 0.01 eV (0.9%), a wider cell (where the site was the same) by 0.05 eV (3.9%), and more held layers by 0.03 eV (2.3%), where the percentages are of those energies' mean size. Large adsorbates in the wide cell also shift the top atoms sideways, by up to 0.5 Å, which those tests don't cover. ", "method": "Plane-wave PAW DFT. rev-vdW-DF2 made the structures and vibrations, from starts that learned potentials proposed, and r²SCAN+rVV10, optB88-vdW and RPBE are single points on those structures. optB88-vdW is close kin to rev-vdW-DF2, so their agreement shows little, and RPBE has no dispersion, so it binds large fragments too weakly. A star marks what is adsorbed. Each fragment is alone in its cell on a clean face, where a film that grows is crowded and rough. Energies are electronic, with no zero-point energy unless they say so. The slab is Ni40Si40, with its lowest 32 atoms held, in a cell of 1.16 nm² by 25 Å, with a dipole correction. Its k-mesh is 2×2 shifted for structures and 3×3 shifted for energies, which are extrapolated from a Gaussian smearing of 0.2 eV. Each energy had a search for lower electronic states. rev-vdW-DF2's also tested for a magnet, and the other methods have spin only where it found one. Free molecules and solids were relaxed in rev-vdW-DF2 too, in cells and meshes of their own, and each method has one cutoff for them and the slab. Atoms count as bonded within 1.22 times the sum of their covalent radii plus 0.1 Å, and hollows of different stacking aren't told apart. Wavenumbers are with the slab held still, so by the reduced mass the stretch of a bond to one of its atoms is too low, by up to about half where that atom is much the lighter.", "search": "The learned potential PET-MAD relaxed 112 starts, which were made by docking it at random sites. It then tried 96 changes to the lowest. Another learned potential relaxed 144 more starts. DFT relaxed 5 of the proposed structures.", "known_errors": ["Against 9 binding energies of H, O and small molecules on Ru, Rh and Ir, derived from measurements, the mean absolute error was 0.33 eV (29% of the mean size) in rev-vdW-DF2, 0.49 (43%) in r²SCAN+rVV10, 0.33 (29%) in optB88-vdW and 0.29 (25%) in RPBE. In rev-vdW-DF2, all of them were too strong. RPBE's error is mostly that of NH₃ and two alkanes, which it binds too weakly or not at all. In rev-vdW-DF2, 7 differences between them of over 0.2 eV (0.61 on average) were 25% off, and 100% had the right sign. So rev-vdW-DF2 missed our pass mark (0.2 eV and 25%, with differences under 50% off and 85% right in sign). Trends between faces are barely tested. No measured case had a halogen, a precursor or a large ligand, or was on Mo or a compound.", "A random 75 early fragments were searched again, about three times as hard and from another seed. In rev-vdW-DF2 that found a state over 0.1 eV lower (3% of a mean formation energy) in 6 of them, by at most 0.8 eV. The larger ones among them had had about 50 to 65 starts on PET-MAD, where later ones have 112."], "formation_energy_eV": {"reaction": "4 CH4(g) + NH3(g) → CH3C(CH3)NCH* + 6 H2(g)", "rev-vdW-DF2": 2.86, "r²SCAN+rVV10": 3.12, "optB88-vdW": 2.82, "RPBE": 4.76, "range": "1.94 eV, 57% of their mean size (0.30 eV without RPBE)", "signs": "agree"}, "in_rev-vdW-DF2": {"bonded": "C to 1 Ni and 1 Si; N to 1 Si; C to 1 Si", "bonds_to_the_slab_Å": {"C1–Si(s)": [1.89], "C1–Ni(s)": [2.19], "N3–Si(s)": [1.82], "C4–Si(s)": [2.07]}, "own_bonds_Å": {"C1–N3": 1.37, "N3–C4": 1.48, "C4–C5": 1.52, "C4–C9": 1.53}, "bader_charge_e": -1.71, "bader_charges_e": {"C1": -0.31, "N3": -1.37, "C4": -0.15, "C5": 0.02, "C9": 0.02}, "work_function_eV": {"clean": 5.01, "with_it": 4.39}, "d_band_centre_of_the_bonded_atoms_when_clean_eV": -1.77, "largest_move_of_a_slab_atom_Å": 0.24, "poses_and_their_eV_above_it_on_the_structures_mesh": [["C to 1 Ni and 1 Si; N to 1 Si; C to 1 Si", 0.0], ["C to 1 Ni and 1 Si; N to 1 Si", 0.1], ["C to 2 Si; N to 1 Ni", 0.1], ["C to 1 Ni and 1 Si; N to 1 Si", 0.12], ["C to 1 Si (×2); N to 1 Si", 0.2]], "structure_Å": "C1 0.00 0.00 1.35; H2 0.61 -0.07 2.26; N3 -0.86 1.07 1.30; C4 -0.53 2.41 1.83; C5 0.60 2.38 2.85; H6 0.30 1.79 3.74; H7 1.53 1.97 2.44; H8 0.81 3.41 3.19; C9 -1.76 3.07 2.43; H10 -2.61 3.14 1.72; H11 -2.13 2.49 3.30; H12 -1.53 4.09 2.76; Si(s) 0.05 -1.41 0.09; Ni(s) 1.60 0.25 -0.11; Si(s) -2.02 1.09 -0.10; Si(s) 0.10 3.45 0.15"}, "run_times": ["a search for a fragment's poses with the learned potential PET-MAD (92 atoms): 774 s on 16 vCPUs (Intel Xeon).", "relaxations with a learned potential, and not DFT (92 atoms): 28 s on one shared H100.", "rev-vdW-DF2 relaxation of a slab, 6 runs (80 to 92 atoms): 40 to 311 s each on 16 vCPUs (AMD EPYC, Intel Xeon).", "rev-vdW-DF2 single point on a slab, with a search for lower electronic states, 4 runs (80 to 92 atoms): 38 to 933 s each on 16 vCPUs (Intel Xeon).", "r²SCAN+rVV10 single point on a slab, with a search for lower electronic states, 2 runs (80 to 92 atoms): 289 to 477 s each on 16 vCPUs (Intel Xeon).", "optB88-vdW single point on a slab, with a search for lower electronic states, 2 runs (80 to 92 atoms): 35 to 69 s each on 16 vCPUs (AMD EPYC, Intel Xeon).", "RPBE single point on a slab, with a search for lower electronic states, 2 runs (80 to 92 atoms): 28 to 180 s each on 16 vCPUs (AMD EPYC, Intel Xeon).", "rev-vdW-DF2 force constants of an adsorbate by finite differences in the DFT code, 2 runs (92 atoms): 694 to 1,601 s each on 16 vCPUs (AMD EPYC, Intel Xeon)."]}